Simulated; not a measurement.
{"formula": "V5MoSb2", "space_group": "P-4m2", "property": "electric field gradients and quadrupole couplings", "method": {"name": "r²SCAN", "program": "dft", "known_error": "In our tests on 74 crystals, 83 quadrupole couplings of various elements lay typically 10% from the measured ones, and within 25% four times in five, though small ones can be far off."}, "notes": ["The gradients are for atoms at rest. Vzz is the tensor's principal value of largest size. A coupling is the size of eQVzz/h, for the isotope's tabulated quadrupole moment Q (Stone, IAEA, INDC(NDS)-0833, 2021). A site's number counts its element's sites in the structure's order.", "Spin–orbit coupling is left out, which can move the gradients at and beside Sb. In our tests it moved some heavy elements' by next to nothing, and Bi's in Bi₂Se₃ by over half."], "caution": "Some of these results are doubtful; see the notes after them.", "values": {"sites": {"V1": {"Vzz_1e21_V_per_m2": -2.41, "asymmetry": 0.0, "isotope": "51V", "quadrupole_coupling_size_MHz": 3.03, "highest_NQR_line_MHz": 0.65}, "V2": {"Vzz_1e21_V_per_m2": -2.22, "asymmetry": 0.33, "isotope": "51V", "quadrupole_coupling_size_MHz": 2.79, "highest_NQR_line_MHz": 0.592}, "Mo": {"Vzz_1e21_V_per_m2": 1.06, "asymmetry": 0.0, "isotope": "95Mo", "quadrupole_coupling_size_MHz": 0.563, "highest_NQR_line_MHz": 0.169}, "Sb": {"Vzz_1e21_V_per_m2": 1.05, "asymmetry": 0.31, "Vzz_axis": "along c", "isotope": "121Sb", "quadrupole_coupling_size_MHz": 13.7, "highest_NQR_line_MHz": 4.04}}}, "structure": {"cell": {"a": 4.923, "c": 4.959}, "sites": [["V", "1a", 0, 0, 0], ["V", "4k", 0.2488, 0.5, 0.2561], ["Mo", "1d", 0, 0, 0.5], ["Sb", "2g", 0, 0.5, 0.7615]], "relaxed_in": "r²SCAN", "starting_structure": "a guess, made by putting other elements into another crystal's structure, and relaxing or resizing it with learned potentials"}, "ground_state": {"method": "r²SCAN", "program": "dft", "energy_above_hull_meV_per_atom": 1, "magnetic_order": "none"}, "notes_on_the_results": {"notes": ["By Löwdin's projections, Sb's p orbital along the axis of Vzz holds 1.24 electrons, and the two across it 1.24 each on average. These counts move charge from anions to cations, so they compare only between sites with like neighbours, and to about 0.03 electron. In our tests an imbalance of under 0.2 electron followed the gradient poorly.", "At V1, V2 and Mo, a coarser mesh of k-points may change the gradient by up to a quarter, or by 0.04 × 10²¹ V/m² where it is small."]}, "run_times": {"this_property": ["r²SCAN single point with electric field gradients (8 atoms, 3,168 k-points): 22 s on 16 vCPUs (AMD EPYC).", "r²SCAN single point with electric field gradients (8 atoms, 1,458 k-points): 50 s on 4 vCPUs (AMD EPYC).", "r²SCAN single point (8 atoms, 686 k-points): 33 s on 4 vCPUs (AMD EPYC).", "Together these used 11 vCPU-minutes."]}}